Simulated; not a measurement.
{"formula": "AlCl3", "space_group": "C2/m", "property": "relaxed structure and ground state", "method": {"name": "LDA", "program": "dft", "in_general": "The crystal is relaxed with density functional theory in a plane-wave PAW code, using LDA, the local density approximation, with spin. DFT starts from a learned potential's guess (PET-MAD or PET-OMat) where that lies near the starting structure, and from the starting structure too where the guess goes far. A few collinear magnetic orders are tried wherever a moment survives, and the relaxation keeps the starting symmetry unless such an order lowers it. All this is at 0 K, for perfectly ordered crystals, without zero-point energy, spin–orbit coupling, a Hubbard U or long-range dispersion forces.", "caveats": ["Its PAW files were made for PBE, and in tests two programs' LDA formation energies typically differed by 0.01 eV per atom, and by 0.02 in oxides."]}, "values": {"volume_Å3_per_atom": 21.0, "density_g_per_cm3": 2.64, "formation_energy_eV_per_atom": -1.781, "band_gap_eV": 4.91, "least_direct_gap_eV": 5.0, "magnetic_order": "none"}, "structure": {"cell": {"a": 5.845, "b": 10.117, "c": 5.988, "beta": 108.41}, "sites": [["Al", "4g", 0, 0.1666, 0], ["Cl", "4i", 0.2192, 0, 0.2333], ["Cl", "8j", 0.2478, 0.1773, 0.7687]], "relaxed_in": "LDA", "starting_structure": "a measured one from the Crystallography Open Database", "before_relaxation": {"space_group": "C2/m", "cell": {"a": 5.914, "b": 10.234, "c": 6.148, "beta": 108.25}, "sites": [["Al", "4g", 0, 0.1662, 0], ["Cl", "4i", 0.2147, 0, 0.2263], ["Cl", "8j", 0.2482, 0.1787, 0.7752]]}}, "measured": ["Measured at an unlisted temperature: a = 5.914 Å, b = 10.234 Å, c = 6.148 Å and β = 108.25° (Zhurnal Neorganicheskoi Khimii 37, 266, 1992; COD 1535669). The relaxed volume is 4.9% smaller. In the measured cell, the relaxed fractional coordinates put every atom within 0.05 Å of its measured place."], "notes_on_the_results": {"notes": ["Relaxed AlCl₃: space group C2/m, 8 atoms in the primitive cell, 21.00 Å³ per atom, 2.64 g/cm³", "Neighbours: Al has 6 Cl at 2.30 Å [AlCl₆ octahedron, angles 86 to 94°]. Cl1 has 2 Al at 2.30 Å (94° apart). Cl2 has 2 Al at 2.30 Å (94° apart). The shortest Al–Al distance is 3.37 Å.", "The strongest bonds, judged by their lengths, form layers, and the shortest contact between those is Cl–Cl at 3.55 Å.", "Formation energy: −1.781 eV per atom, from fcc Al (space group Fm-3m) and Cl₂ molecules.", "Magnetism: no moments survive from a start with parallel spins.", "Band gap (LDA): 4.91 eV, indirect, from the zone-boundary point k = (0, 1, 0) to the zone-boundary point k = (0.5, 0.5, −0.5). The least direct gap is 5.00 eV, at the zone-boundary point k = (0, 1, 0). Here k is in the reciprocal axes of the conventional cell."]}, "run_times": {"this_calculation": ["LDA single point (8 atoms, 60 k-points, spin-polarised): 4 s on 4 vCPUs (AMD EPYC).", "LDA relaxation (8 atoms, 60 k-points, 7 steps): 6 s on 4 vCPUs (AMD EPYC).", "LDA relaxation (8 atoms, 240 k-points, 2 steps): 4 s on 16 vCPUs (AMD EPYC).", "LDA single point with band energies, 2 runs (8 atoms, 63 k-points): 3 s (bands at 12 k-points) and 5 s (bands at 95 k-points) on 4 vCPUs (AMD EPYC).", "Together these used 2.3 vCPU-minutes."]}}